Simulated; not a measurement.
{"series": "Knocking Al, kicked with any ligands of its own, off a rearranged form of amorphous Al₂O₃ with F, along the normal, after a modification (O replaced by 2 F)", "what_changes": "the coverage, and with it the site", "about": "These values are gathered from the members' own records, and the series may have further members that aren't given here. A pair of members is compared in the methods that have both. The methods disagree on it if two put it in opposite orders, each by more than any stated margin, and it's otherwise too close to tell if one is within that margin. Signs are counted likewise. A percentage is null where the mean size is within the margin. Agreement between methods doesn't show that they're right.", "quantities": [{"quantity": "the least kick that takes it off, in eV", "methods_and_checks": ["Molecular dynamics in r²SCAN in VASP, on few k-points, with each threshold found to within 3%. Where surfaces are compared, each has one site, chosen for its few bonds to the host, and beside a foreign atom if any is. It needn't be the easiest site. A group's atoms all get the same velocity, and the threshold for a recoil of just one of them could be quite different. A sample was searched again in other functionals. Three thresholds in r²SCAN were checked against electron-beam damage. A threshold's largest part is the energy to free an atom, which was checked by 24 elements' cohesive energies, without zero-point or spin–orbit terms. In r²SCAN those are a mean of 0.36 eV (6%) off, and the differences between elements 0.51 eV (25%), of which 94% have the right sign. The three thresholds meet the marks that were set beforehand, and those differences miss theirs, of 20%. Neither check has a surface of this sort, so it's unchecked."], "members": [{"member": "none: AlF from atom 80, with 3 bonds to O", "note": "Its own record lists doubts.", "r²SCAN": 17.8}, {"member": "1 in the cell, or 0.9 per nm²: AlF₂ from atom 86, with 2 bonds to O", "r²SCAN": 15.2}, {"member": "2 in the cell, or 1.8 per nm²: AlF from atom 80, with 4 bonds to F and O", "note": "AlF₂ leaves.", "r²SCAN": 12.5}, {"member": "4 in the cell, or 3.6 per nm²: AlF from atom 79, with 4 bonds to F", "note": "AlF₂ leaves.", "r²SCAN": 13.7}]}, {"quantity": "the frozen removal energy, in eV", "methods_and_checks": ["In VASP, on few k-points. The energy to take the kicked atoms far away with every atom frozen, theirs and the slab's, as single points on the r²SCAN structure. The slab and the free atoms are each neutral, and each the lowest that a few starting spins led to. The other methods start from r²SCAN's electronic states, and only rVV10 has long-range dispersion. Nothing relaxes, so it's more than a desorption energy. It can't be measured."], "members": [{"member": "none: AlF from atom 80, with 3 bonds to O", "note": "Its own record lists doubts.", "r²SCAN": 10.83, "r²SCAN+rVV10": 10.99, "PBEsol": 10.53, "RPBE": 9.38, "HSE06": 10.72}, {"member": "1 in the cell, or 0.9 per nm²: AlF₂ from atom 86, with 2 bonds to O", "r²SCAN": 7.73, "r²SCAN+rVV10": 7.94, "PBEsol": 7.31, "RPBE": 6.4, "HSE06": 7.78}, {"member": "2 in the cell, or 1.8 per nm²: AlF from atom 80, with 4 bonds to F and O", "r²SCAN": 12.53, "r²SCAN+rVV10": 12.69, "PBEsol": 11.94, "RPBE": 10.72, "HSE06": 12.75}, {"member": "4 in the cell, or 3.6 per nm²: AlF from atom 79, with 4 bonds to F", "r²SCAN": 13.72, "r²SCAN+rVV10": 13.88, "PBEsol": 12.72, "RPBE": 11.57, "HSE06": 14.19}], "agreement": {"margin": 0.1, "all methods": {"on_each_member's_sign": {"agree": 4, "disagree": 0}, "on_each_pair's_order": {"agree": 6, "disagree": 0}}, "r²SCAN+rVV10 against r²SCAN": {"on_each_member's_sign": {"agree": 4, "disagree": 0}, "on_each_pair's_order": {"agree": 6, "disagree": 0}, "mean_difference": 0.173, "mean_absolute_difference_as_percent_of_the_mean_size": 1.5, "mean_absolute_difference_in_changes_between_members_as_percent_of_their_mean_size": 0.8}, "PBEsol against r²SCAN": {"on_each_member's_sign": {"agree": 4, "disagree": 0}, "on_each_pair's_order": {"agree": 6, "disagree": 0}, "mean_difference": -0.578, "mean_absolute_difference_as_percent_of_the_mean_size": 5.2, "mean_absolute_difference_in_changes_between_members_as_percent_of_their_mean_size": 11.5}, "RPBE against r²SCAN": {"on_each_member's_sign": {"agree": 4, "disagree": 0}, "on_each_pair's_order": {"agree": 6, "disagree": 0}, "mean_difference": -1.68, "mean_absolute_difference_as_percent_of_the_mean_size": 15.0, "mean_absolute_difference_in_changes_between_members_as_percent_of_their_mean_size": 14.3}, "HSE06 against r²SCAN": {"on_each_member's_sign": {"agree": 4, "disagree": 0}, "on_each_pair's_order": {"agree": 6, "disagree": 0}, "mean_difference": 0.157, "mean_absolute_difference_as_percent_of_the_mean_size": 1.9, "mean_absolute_difference_in_changes_between_members_as_percent_of_their_mean_size": 9.7}}}]}